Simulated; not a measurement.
{"film": "amorphous In–Sn–Zn oxide (In:Sn:Zn = 3:1:2)", "defect": "one added H", "series": "Added H atoms in amorphous In–Sn–Zn oxide (In:Sn:Zn = 3:1:2), from site to site", "method": "Plane-wave PAW DFT in our DFT code, at the one k-point (¼, ¼, ¼) and at the film's own fixed lattice. r²SCAN found the structures, with the middle of a smooth cutoff at 330 eV in the searches and then at 540 eV. HSE06, DD-PBE0 and HISS are single points at those structures, at 510 eV. DD-PBE0 has 1/ε∞ = 0.251 of exact exchange, by the film's calculated ε∞, and HISS is a double range-separated hybrid. An even number of electrons was relaxed without spin, and then tested for a lower magnetic state in r²SCAN, but in the hybrids only at saddles with a narrow gap. \"HSE06, relaxed\" is no single point, but has each structure converged again in HSE06. At each charge DFT relaxed starting structures about the site, and for a full shell that stayed there a learned potential proposed more. The lowest form at the site was taken, which needn't be the lowest in the cell. Where hops were searched, it then settled, step by step, into any lower minimum that it reaches with its electrons kept, either over less than 0.2 eV or, if that minimum is no hop away, by a way no higher than its lowest hop. Values are for the settled form unless they say otherwise. H was searched throughout one sphere, of radius 3.5 Å about an O, so its forms lie at different places. At +1 it's a hydroxyl. At −1 it was searched as H⁻ on metal, and separately as a hydroxyl beside two electrons that metals trap within 4.2 Å of the H, and a level takes the lower of those in each method unless it says otherwise. That second search mostly began by drawing two metals together as the O between them made way, or by making room for a lone pair on any Sn, Sb or Ge. It had no learned potential, hops or settling, so how fast its form arises is unknown, and charge 0 wasn't started from it. A formation energy has the Fermi level at the conduction edge, counts O from ½O₂ and H from ½H₂ at rest, and has Kumagai and Oba's correction for a charge's images. A level (q/q′) is the Fermi level at which those charges tie. Levels are counted from the same method's conduction edge in the perfect cell, with its atoms at rest, so a negative one is in the gap and a positive one in the band. That edge is at Γ, from a 2×2×2 mesh. Electrons that spread over more than a quarter of the atoms are the band's, and give no value. Atoms' shares and charges, lengths and harmonic wavenumbers are r²SCAN's. A free energy adds the ideal gas and three modes for each atom that comes or goes, and no other change in the film's vibrations or edges. To see whether the glass itself had relaxed, each full shell's form was undone, with any missing O put back in the best of up to 25 holes. A form one hop away wasn't, and may include such a gain. It's the end of one of the lowest few hops, and others may end lower. A metal counts as bonded to O and to H within 2.65 and 2.45 Å for In, 2.6 and 2.35 Å for Sn and 2.5 and 2.25 Å for Zn. A bond to O is broken or made if it passes that by 0.15 Å on both sides. Coordinates are in Å from the O, the vacant site, the H or the middle of two H.", "film's_making": "The film is modelled by 6 cubic and periodic cells of 145 atoms, with no surface and no hydrogen of their own. They're fully oxidised (In at +3, Sn at +4, Zn at +2), so no cation dopes them, and they have no carriers. A learned potential cooled each from a melt, at 30 K/ps from 1,900 to 700 K, at no pressure. Its cations began mixed at random, and cells so small can't show whether they would separate. r²SCAN relaxed the cells to zero pressure, though a cube keeps a shear stress, mostly of 1 to 2 GPa, and aged them: it put a vacancy (neutral, and +2) or a proton at each O, or a hydride beside each metal atom, relaxed, undid that and relaxed again, and kept forms that were over 0.04 eV lower with no O–O or metal–metal bond. A wider search can still find lower ones. A sputtered or ALD film isn't made so, and its structure may differ.", "known_errors": "A random sample of defects was repeated, across some tens of amorphous oxides of In or Sn with various other cations. At the same structures, 34 r²SCAN levels differed in VASP by 0.03 eV, and 70 formation energies by 0.05 (root mean squares; 2 and 4% of the gap). From each method's conduction edge, 136 levels lay on average 0.53 eV higher in r²SCAN than in the RPA with G₀W₀'s edge, and 0.38 higher in HSE06 (20 and 14% of G₀W₀'s gap). DD-PBE0's and HISS's differed from the RPA's by 2 and 4% of it (root mean squares), though their gaps are 19 and 23% wider. None of those was a one-electron level, or that of a hydroxyl's own search. At 16 sites in ten oxides with other cations than In, Ga and Zn, about 50% more starts were added to r²SCAN's search for a hydroxyl at −1. Fourteen kept their energy within 0.05 eV. One came out 0.09 eV higher, and one 0.74 lower, which lowers its level by about a third of r²SCAN's gap. The following tests are of the same methods in amorphous In–Ga–Zn oxides. At 34 sites r²SCAN's search was repeated with twice the effort and another seed. Of their 60 forms, 49 kept their energy within 0.05 eV. Seven came out lower, by up to 0.4 eV (about 30% of r²SCAN's gap), and four higher, by up to 0.75. Forms in five compositions were relaxed again in cells eight times as large, in r²SCAN at the lower cutoff and with no new search. Some bare vacancies then gave their electrons to the band, and fell by 0.4 to 1.5 eV (30% of r²SCAN's gap or more), so the small cell can hold forms that a film wouldn't. They were all three neutral ones whose filled level lay within 0.3 eV of the conduction edge, three of 13 from there to 0.7, and seven of nine at +1 within 0.6, but none of 13 deeper forms. With electrons kept at the defect, 39 levels moved by 0.05 eV (root mean square; 4% of that gap), and 81 formation energies by 0.06, but 20 others, in which more than five atoms move over 0.5 Å, by 0.18 (15%). Those tests were made before the hydroxyl was searched at −1. With about twice the starts its energy stayed within 0.05 eV at 17 of 24 sites, fell at six, by up to 0.3 eV (about 25% of r²SCAN's gap), and rose at one, by 0.4. A site then also starts from the whole cell's other minima, which lowered about one in eight, by a median of 0.3 eV and up to 1.2. Others may be missed by as much. In cells eight times as large, 20 forms with two electrons trapped beside one H were relaxed again too. Five of the nine whose filled level lay over r²SCAN's conduction edge or within 0.3 eV of it gave them to the band, but none of 11 deeper ones. With their electrons kept, their levels moved by 0.05 eV (root mean square; 3% of r²SCAN's gap). With the hydroxyl, 13 r²SCAN levels differed in VASP by 0.02 eV (2% of the gap), and 11 lay on average 0.57 eV over the RPA's, HSE06's 0.36 over, DD-PBE0's 0.04 under and HISS's 0.06 over (19, 12, 1 and 2% of G₀W₀'s gap). The correction for images puts its whole charge at the H, which by a model of two point charges lowers its level by about 0.02 eV.", "lab_check": "Nothing that this method gives for defects in this film has been checked against measurements. Against six measured amorphous oxides with Sn or Mg, HSE06's gaps were on average 31% too narrow, and HISS's and DD-PBE0's 12 and 15% off (root mean squares). What follows is of the same method in oxides of In, Ga and Zn alone. We found no measured thermodynamic level or formation energy of this defect in an amorphous film, so those and their trends with composition are unchecked. r²SCAN and HSE06 make H a shallow donor in crystalline ZnO, In₂O₃ and β-Ga₂O₃, as H or muonium is observed to be, while DD-PBE0 and HISS put its (+1/−1) level 0.3 eV under β-Ga₂O₃'s conduction edge. In dense amorphous InGaZnO₄ each method makes the lowest H⁺ stabler than the lowest H⁻ up to the conduction edge, in all eight cells, and in HSE06 no neutral atom was stable at any of 58 sites, as measured carriers and muons imply. A hydroxyl beside two trapped electrons, which was searched after that check, is stabler than the cell's lowest H⁺ at the edge in one of them in DD-PBE0 and HISS, and in none in r²SCAN or HSE06. With no bar set, H⁻'s filled level there (at the 50 or so sites where it stood out from the valence band) was on average 27% shallower in HSE06 than a measured state that grows with H but may be OH's, and 3 to 6% deeper in HISS and DD-PBE0. Five of hydrogen's harmonic wavenumbers in crystalline ZnO and In₂O₃ were 5.3% from measured ones in r²SCAN (root mean square, with the stretches' anharmonicity taken out), which just misses our bar of 5%. HSE06's gap of amorphous InGaZnO₄ is 21% under measured ones, and DD-PBE0's and HISS's are 8 to 9% over.", "cell": {"atoms": "In30 Sn10 Zn20 O85", "side_Å": 12.29, "film's_density_g/cm³": 6.55}, "site": "cell 2, site 132, an O that was chosen at random, apart from its cell's others", "cell's_gap_eV": {"r²SCAN": 1.05, "HSE06": 2.12, "DD-PBE0": 2.82, "HISS": 3.04, "HSE06, relaxed": 2.2}, "calculated_static_permittivity_in_the_correction": 14.7, "charges": [{"charge": "+1", "starting_structures": "58, of which 24 went to another place or bonding", "hydrogen_is": "a hydroxyl", "hydrogen": [{"nearest_O_Å": 0.995, "next_O_Å": 1.64, "between_those_O_Å": 2.63, "nearest_O's_metals": "In at 2.12 Å (6 O), In at 2.21 Å (6 O)", "Bader_charge_e": 0.61}], "from_the_chosen_site_Å": 1.7, "film's_change": {"furthest_move": "O by 0.77 Å", "move_over_0.5_Å": "1 O, 2 Zn and 1 Sn", "bonds_broken": "1 Sn–O and 2 Zn–O", "bonds_made": "1 Sn–O and 2 Zn–O"}, "atoms_within_3.5_Å_xyz": "H 0.00 0.00 0.00; O 0.45 -0.08 -0.88; O -0.99 0.20 1.30; In -1.36 -0.81 -1.92; O 1.96 -0.53 1.48; In 0.71 0.95 2.34; In 2.55 0.05 -0.65; O -2.18 1.22 -1.28; O -2.07 -1.99 -0.34; In -2.12 1.87 0.77; O -0.07 2.73 1.32; In -2.00 -1.58 1.77; In 1.48 -2.56 1.31; Zn 0.88 3.23 -0.31; O 2.60 -2.19 -0.65; O -0.57 0.53 -3.38", "H's_wavenumbers_cm⁻¹": [3096, 1241, 851], "formation_energy_eV": {"r²SCAN": -1.22, "HSE06": -1.08, "DD-PBE0": -0.78, "HISS": -0.72, "HSE06, relaxed": -1.03}, "of_which_the_images'_correction_in_r²SCAN_eV": 0.07, "to_add_for_a_free_energy_eV": {"for its H, against 0.05 bar of H₂": {"100 °C": 0.44}}}, {"charge": "0", "searched_without": "any start from the hydroxyl beside trapped electrons, which with one electron may be a form too, and the lowest", "starting_structures": "2, of which 2 gave electrons to the conduction band", "no_form": "r²SCAN found none here, and the hybrids weren't tried."}, {"charge": "−1", "searched_as": "H⁻ on metal", "starting_structures": "45, of which 6 went to another place or bonding and 15 gave electrons to the conduction band", "hydrogen_is": "H on metal", "hydrogen": [{"nearest_O_Å": 2.399, "its_metals": "Zn at 1.62 Å (4 O), In at 1.84 Å (4 O)", "Bader_charge_e": -0.41}], "from_the_chosen_site_Å": 3.38, "film's_change": {"furthest_move": "O by 1.26 Å", "move_over_0.5_Å": "2 O and 3 Zn", "bonds_broken": "1 In–O and 4 Zn–O", "bonds_made": "2 In–O and 4 Zn–O"}, "atoms_within_3.5_Å_xyz": "H 0.00 0.00 0.00; Zn -0.14 0.70 -1.46; In -0.29 0.38 1.78; O -1.74 -1.12 1.21; O 1.83 1.30 -0.99; Zn -0.81 -2.66 0.26; O 0.38 2.41 1.61; O -0.76 -2.20 -1.86; O 1.00 -2.74 0.93; O -0.56 2.82 -1.33; O -1.98 0.57 -2.40; O 1.00 -0.78 2.93; O 0.66 0.15 -3.25; In 3.33 0.20 -0.18; In 1.24 3.22 -0.32; O 2.69 -1.42 -1.72", "H's_wavenumbers_cm⁻¹": [1794, 788, 595], "highest_filled_Kohn–Sham_level_with_over_8%_on_H,_where_near_or_over_the_valence_edge_eV": {"r²SCAN": -0.8, "HSE06": -1.74, "DD-PBE0": -2.43, "HISS": -2.57, "HSE06, relaxed": -1.8}, "formation_energy_eV": {"r²SCAN": 1.6, "HSE06": 1.54, "DD-PBE0": 1.23, "HISS": 1.17, "HSE06, relaxed": 1.52}, "of_which_the_images'_correction_in_r²SCAN_eV": 0.08, "to_add_for_a_free_energy_eV": {"for its H, against 0.05 bar of H₂": {"100 °C": 0.31}}}, {"charge": "−1", "searched_as": "a hydroxyl beside two trapped electrons", "starting_structures": "103, of which 79 gave electrons to the conduction band, 5 trapped their charge elsewhere in the film and 6 went to another place or bonding", "hydrogen_is": "a hydroxyl", "hydrogen": [{"nearest_O_Å": 1.016, "next_O_Å": 1.56, "between_those_O_Å": 2.56, "nearest_O's_metals": "Zn at 2.04 Å (4 O), In at 2.17 Å (5 O), In at 2.27 Å (3 O)", "Bader_charge_e": 0.61}], "trapped_electrons": {"of_the_highest_filled_level": "In with 3 O has 25% (and gains 0.79 e), In with 5 O has 9% (and gains 0.25 e)", "closest_of_those_metals": "In–In at 2.85 Å, against 3.12 in the perfect film"}, "from_the_chosen_site_Å": 3.23, "film's_change": {"furthest_move": "O by 1.48 Å", "move_over_0.5_Å": "7 O, 2 In and 2 Zn", "bonds_broken": "7 In–O and 2 Zn–O", "bonds_made": "4 In–O and 3 Zn–O"}, "atoms_within_3.5_Å_xyz": "H 0.00 0.00 0.00; O -0.39 0.93 -0.16; O 0.83 -1.25 0.40; In 0.89 1.57 1.47; In -0.74 -2.25 -0.47; Zn -2.40 1.20 -0.04; In 0.80 1.68 -1.95; O -0.06 0.07 2.75; Zn 2.72 -1.03 0.57; O -0.11 -1.80 -2.50; In 0.53 -1.97 2.49; O 1.67 2.77 -0.24; O -1.52 -2.37 1.64; O 2.88 0.91 1.27; O -2.50 0.84 -1.99; O -2.57 -1.90 -1.28", "H's_wavenumbers_cm⁻¹": [2712, 1222, 1036], "trapped_electrons'_Kohn–Sham_level_eV": {"r²SCAN": -0.04, "HSE06": -0.56, "DD-PBE0": -1.22, "HISS": -1.04, "HSE06, relaxed": -0.77}, "formation_energy_eV": {"r²SCAN": 0.98, "HSE06": 0.61, "DD-PBE0": 0.31, "HISS": 0.22, "HSE06, relaxed": 0.54}, "of_which_the_images'_correction_in_r²SCAN_eV": 0.07, "relaxed_at_+1,_in_r²SCAN_at_the_lower_cutoff": {"over_the_form_given_at_+1_eV": 0.72, "film's_furthest_atom_from_its_first_place_Å": 0.89}}], "level_(+1/−1)_from_the_conduction_edge_eV": {"r²SCAN": 1.1, "HSE06": 0.85, "DD-PBE0": 0.54, "HISS": 0.47, "HSE06, relaxed": 0.79}, "that_level_with_each_form_at_−1_eV": {"searched as H⁻ on metal": {"r²SCAN": 1.41, "HSE06": 1.31, "DD-PBE0": 1.0, "HISS": 0.94, "HSE06, relaxed": 1.28}, "searched as a hydroxyl beside two trapped electrons": {"r²SCAN": 1.1, "HSE06": 0.85, "DD-PBE0": 0.54, "HISS": 0.47, "HSE06, relaxed": 0.79}}, "stable_charge_at_the_conduction_edge,_before_any_hop": {"r²SCAN": "+1", "HSE06": "+1", "DD-PBE0": "+1", "HISS": "+1", "HSE06, relaxed": "+1"}, "those_methods_agree_on_it": true, "repeats": [{"method": "Exact exchange with RPA correlation in our DFT code, on r²SCAN's orbitals, with a screening cutoff of 200 eV and at the same k-point and structures. The program warns of so coarse a mesh, but in one InGaZnO₄ cell a 2×2×2 one moved a level and two barriers by under 0.01 eV (about 1% of a barrier). The gap and the edge are G₀W₀'s, on r²SCAN, with a 2×2×2 mesh and a screening cutoff of 100 eV, and the images' correction is r²SCAN's.", "cell's_gap_eV": 2.42, "level_(+1/−1)_with_the_first_form_at_−1,_from_the_conduction_edge_eV": 0.92}], "notes": ["In the first form at −1, the film doesn't go back once the defect is undone, but in r²SCAN stays 0.07 eV over where it began.", "In the second form at −1, in r²SCAN, the highest filled level lies over the conduction edge or within 0.3 eV of it, so in a larger cell the band may take its electrons.", "In the second form at −1, the film doesn't go back once the defect is undone, but in r²SCAN stays 0.10 eV over where it began."], "note_on_the_runs": "A run of rough relaxations has up to four, with the time of all and the steps of the longest.", "run_times": ["rough r²SCAN relaxations of a search, in our DFT code, 63 runs (145 to 146 atoms): 77 to 2,485 s each on 4 vCPUs (AMD EPYC, Intel Xeon).", "relaxations with a learned potential, and not DFT, 2 runs (146 atoms): 5 to 7 s each on one shared H100.", "r²SCAN relaxation and single point, in our DFT code, 6 runs (145 to 146 atoms): 226 to 477 s each on 8 vCPUs (AMD EPYC, Intel Xeon).", "single points in HSE06, DD-PBE0, HISS, with the search for lower states, in our DFT code, 4 runs (145 to 146 atoms): 40 to 60 s each on one H100.", "HSE06 relaxation and single point, in our DFT code, 4 runs (145 to 146 atoms): 22 to 26 s each on one H100.", "r²SCAN force constants by finite differences, in our DFT code, 3 runs (146 atoms): 152 to 398 s each on 8 vCPUs (AMD EPYC).", "the molecule H₂ in each method, in our DFT code (2 atoms): 128 s on 8 vCPUs (AMD EPYC).", "single point with r²SCAN, then GW, in our DFT code (145 atoms): 38 s on one H100.", "single point with r²SCAN, then the RPA, in our DFT code, 2 runs (146 atoms): 67 to 68 s each on one H100.", "single points in r²SCAN, HSE06, DD-PBE0, HISS, with the search for lower states, in our DFT code (145 atoms): 120 s on one H100.", "single points in HSE06, with the search for lower states, in our DFT code (145 atoms): 35 s on one H100."]}